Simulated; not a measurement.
{"formula": "LaScMgSn2", "space_group": "I-4m2", "property": "optical response and colour of a metal", "method": {"name": "r²SCAN", "program": "dft", "known_error": "In our tests on 21 metals, its reflectance near 633 nm missed the measured one by 4 percentage points in the median, but by 19 to 28 in copper, TiN and AuAl₂, and in an earlier test by 38 in VN."}, "notes": ["The spectrum is that of independent particles, without local fields or spin–orbit coupling. The free electrons' damping isn't calculated, but taken as 0.1 eV. The transitions between bands are smeared by 0.1 eV, and their lifetimes, which would smooth peaks and dips, are left out.", "A reflectance is a flat surface's at normal incidence, and the colour is that of its mirror reflection in daylight. They and ε are means over polarisations. The film is free-standing and has that mean ε, and the sunlight is AM1.5G. The sphere is far smaller than the wavelength, and a value for a range is a mean over photon energy. The dip is the lowest clear local minimum from 390 to 750 nm, and its place is only rough.", "r²SCAN misplaces the f levels of La, so the transitions from or to them are unreliable.", "The lowest plasmon is taken as the first energy at which ε₁ rises through zero with an ε₂ under 2, or under 5 if that zero is sharp. The strongest peak of energy loss can lie far higher. Over 8 eV ε₁ often grazes zero, so the plasmon can be many eV wide, and another zero could have counted. Its energy hasn't been tested against measurement."], "structure": {"cell": {"a": 4.594, "c": 12.86}, "sites": [["La", "2a", 0, 0, 0], ["Sc", "2c", 0, 0.5, 0.25], ["Mg", "2d", 0, 0.5, 0.75], ["Sn", "4e", 0, 0, 0.3874]], "relaxed_in": "r²SCAN", "starting_structure": "a calculated one from the Alexandria database"}, "values": {"unscreened_plasma_energy_of_free_electrons_eV": 2.7, "least_unscreened_plasma_energy_over_polarisations_eV": 2.25, "polarisation_of_plasmon_and_onset": "along c", "lowest_plasmon_eV": 12.89, "interband_onset_eV": null, "reflectance_percent": {"450 nm": 39, "550 nm": 46, "633 nm": 48, "650 nm": 48}, "permittivity_at_633_nm": {"ε1": 5.1, "ε2": 16}, "dip_in_reflectance": {"wavelength_nm": 450, "reflectance_percent": 39}, "interband_ε2": {"0.5 eV": 43, "0.75 eV": 34, "1 eV": 22, "1.25 eV": 18, "1.5 eV": 20, "2 eV": 17, "3 eV": 12, "5 eV": 7.9}, "colour_CIELAB": {"L*": 74, "a*": 1, "b*": 6, "C*": 6}, "sunlight_absorbed_by_an_opaque_piece_percent": 50, "daylight_through_a_10_nm_film_percent": 30, "width_of_hyperbolic_range_eV": 0.0, "absorption_of_a_small_sphere_in_water_um2_per_um3": {"400 to 700 nm": 16, "700 to 1350 nm": 5.2}, "mean_interband_ε2_from_800_to_2500_nm": 27}, "ground_state": {"method": "r²SCAN", "program": "dft", "energy_above_hull_meV_per_atom": 64, "magnetic_order": "none"}, "notes_on_the_results": {"notes": ["The free electrons' plasma energy is 2.70 eV (2.3 across c and 3.4 along c). The plasmon is given for light polarised along c, where the crystal conducts best. That polarisation's ε₁ first rises through zero at 0.32 eV, but with an ε₂ of 107 that is too damped to count as a plasmon. The lowest zero that is sharp, or has little loss, is the plasmon at 12.89 eV.", "Up to 8 eV, the mean ε₂ of the transitions between bands has local peaks of 44 at 0.6 eV and 15 at 3.4 eV. For light polarised along c, the ε₂ of the transitions between bands is already over 1 at 0.3 eV, the lowest energy that is looked at, so no onset is given. A clear window, in which it stays under 1 just above the plasmon, is looked for only where the plasmon lies under 5 eV.", "At 633 nm, by axis, ε is 8.7 + 18i across c and −2.2 + 13i along c. Depending on the polarisation, it reflects 47% across c and 51% along c, a contrast of 4 points.", "The absorption of a small sphere of it in water has no strong, clear peak between 0.5 and 5 eV, but rises to 66 μm² per μm³ by 5 eV. The sphere's plasmon needs ε₁ near −3.5 and a small ε₂.", "From 0.58 eV to 2.33 eV, ε₁ is negative for one polarisation and positive for another, and that is the widest of several such stretches. But to count as hyperbolic it has to be larger in size than ε₂ in both, and no such range is 0.05 eV wide. Within that stretch it comes nearest at 0.88 eV, where ε is 17 + 14i across c and −35 + 45i along c."]}, "run_times": {"this_property": ["r²SCAN single point with independent-particle optics (5 atoms, 512 k-points, 87 bands, k·p interpolation between the k-points): 56 s on 4 vCPUs (AMD EPYC)."]}}